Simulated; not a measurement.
{"formula": "Ba2Mg7F18", "space_group": "P-1", "property": "Bader charges", "method": {"name": "r²SCAN, with Bader's analysis of the density", "program": "our DFT code", "known_error": "In our tests on over 100 crystals, our DFT code's and VASP's mean charges of an element differed by 0.01 e in the median, and by about 0.3 e at most, in perchlorates, where our DFT code's match a calculation with all the electrons."}, "notes": ["A Bader charge is not an oxidation state: in a salt it's usually smaller, and in an alloy it also counts how the atoms share the space.", "Our own script averages the atoms' charges, and gives any maximum of the density on a bond between two like atoms of a non-metal or metalloid to those atoms.", "The remaining notes are on the crystal's structure and ground state.", "The gap of a halide in r²SCAN is typically 25 to 35% too narrow, by our tests."], "values": {"mean_charges_e": {"Ba": 1.76, "Mg": 1.79, "F": -0.89}, "mean_basin_volumes_Å3": {"Ba": 23.1, "Mg": 4.4, "F": 13.9}}, "structure": {"cell": {"a": 6.917, "b": 7.177, "c": 7.421, "alpha": 94.48, "beta": 92.65, "gamma": 116.19}, "sites": [["Ba", "2i", 0.3138, 0.6893, 0.1326], ["Mg", "1a", 0, 0, 0], ["Mg", "2i", 0.18, 0.3828, 0.695], ["Mg", "2i", 0.1912, 0.8754, 0.6802], ["Mg", "2i", 0.389, 0.2704, 0.3789], ["F", "2i", 0.0789, 0.2781, 0.9233], ["F", "2i", 0.0955, 0.1312, 0.257], ["F", "2i", 0.1045, 0.6065, 0.7783], ["F", "2i", 0.103, 0.7714, 0.4291], ["F", "2i", 0.2796, 0.0097, 0.9405], ["F", "2i", 0.2901, 0.1734, 0.6183], ["F", "2i", 0.3232, 0.5118, 0.4775], ["F", "2i", 0.4777, 0.5595, 0.8184], ["F", "2i", 0.4933, 0.9213, 0.6805]], "relaxed_in": "r²SCAN", "starting_structure": "a calculated one from the Open Quantum Materials Database"}, "ground_state": {"method": "r²SCAN", "program": "our DFT code", "energy_above_hull_meV_per_atom": 0, "magnetic_order": "none"}, "run_times": {"this_property": ["Our DFT code, r²SCAN single point with Bader charges (27 atoms, 144 k-points): 24 s on 16 vCPUs (AMD EPYC)."]}}